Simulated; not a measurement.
{"formula": "GdCoSi3", "space_group": "I4mm", "property": "magnetic ground state among collinear orders", "method": {"name": "r²SCAN", "program": "dft", "known_error": "On compounds whose moments are Gd's in our tests, it told rightly whether a magnet has a net moment or is an antiferromagnet in 74 of 88, and gave a net moment to 14 of the 68 antiferromagnets. Its competing phases and elements may have used one too. Put on one zero, their energies agreed within 0.13 meV per atom in nine of ten, but about one magnetic run in fifty ended in another state."}, "notes": ["The moments are spins alone, and a site's is that within a sphere whose radius is about 0.4 of its atom's shortest bond.", "r²SCAN can choose the wrong magnetic order in a metal."], "caution": "Some of these results are doubtful; see the notes after them.", "structure": {"cell": {"a": 4.053, "c": 9.51}, "sites": [["Gd", "2a", 0, 0, 0], ["Co", "2a", 0, 0, 0.3428], ["Si", "2a", 0, 0, 0.5749], ["Si", "4b", 0, 0.5, 0.2419]], "relaxed_in": "r²SCAN", "starting_structure": "a calculated one from the Materials Project"}, "values": {"magnetic_order": "antiferromagnetic", "kind_of_order_is_decided_in_this_method": true, "net_moment_μB_per_formula_unit": 0.0, "site_moments_μB": {"Gd": [7.02, -7.02]}, "list_of_orders": [{"order": "the ground state's order (spins opposed in none of the Gd–Gd pairs at 4.05 Å and all at 5.55 Å)", "energy_meV_per_magnetic_atom": -5.9}, {"order": "spins opposed in half of the Gd–Gd pairs at 4.05 Å and half at 5.55 Å", "energy_meV_per_magnetic_atom": -4.1}, {"order": "spins opposed in all of the Gd–Gd pairs at 4.05 Å and half at 5.55 Å", "energy_meV_per_magnetic_atom": -0.7}, {"order": "parallel spins", "energy_meV_per_magnetic_atom": 0}]}, "ground_state": {"method": "r²SCAN", "program": "dft", "energy_above_hull_meV_per_atom": 0}, "notes_on_the_results": {"notes": ["By their coarse meshes of k-points, the list's energies can be several meV off.", "Spins are parallel out to 4.05 Å, and opposed in all of the Gd–Gd pairs at 5.55 Å and in none at 5.73 Å. The spins form alternating (001) layers, 4.8 Å apart.", "This is the lowest state found from four collinear starts. The list's distances and energies, per Gd, are from rougher runs with fewer k-points, on the structure relaxed from parallel spins. With the full k-points, and relaxed only where that promised a gain, this state lies 5.5 meV per Gd below parallel spins. Relaxing this order promised next to no gain, so its structure is the one to which the parallel start relaxed."]}}